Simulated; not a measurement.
{"formula": "Mn2Co4GaAl", "space_group": "P4/mmm", "property": "electric field gradients and quadrupole couplings", "method": {"name": "r²SCAN", "program": "dft", "known_error": "In our tests on 74 crystals, none a known magnet or with a U, 83 quadrupole couplings lay typically 10% from the measured ones, but small ones can be far off, and in four salts with nearly degenerate d orbitals Fe's Mössbauer splittings were mostly 1.6 to 3 times too large."}, "notes": ["The gradients are for atoms at rest. Vzz is the tensor's principal value of largest size. A coupling is the size of eQVzz/h, for the isotope's tabulated quadrupole moment Q (Stone, IAEA, INDC(NDS)-0833, 2021). A site's number counts its element's sites in the structure's order.", "The gradients are those of the magnetic state, whose order, uneven filling of the orbitals or slight distortion can give a site a gradient or an asymmetry that the structure's symmetry forbids. Where it makes a site's atoms differ, the largest is given. An NQR line leaves out the hyperfine field of that order, which would split it.", "The remaining notes are on the crystal's structure and ground state.", "r²SCAN puts the magnetic metals Cr, Fe and Co too low in energy beside many of their compounds, so one that has been made can seem unstable, most of all where that element is among its competing phases.", "r²SCAN can give a metal moments that are too large, or that the real one lacks, and can choose the wrong order."], "caution": "Some of these results are doubtful; see the notes after them.", "structure": {"cell": {"a": 4.008, "c": 5.673}, "sites": [["Mn", "1a", 0, 0, 0], ["Mn", "1d", 0.5, 0.5, 0.5], ["Co", "4i", 0, 0.5, 0.2487], ["Ga", "1b", 0, 0, 0.5], ["Al", "1c", 0.5, 0.5, 0]], "relaxed_in": "r²SCAN", "starting_structure": "a calculated one from the Open Quantum Materials Database"}, "values": {"sites": {"Mn1": {"Vzz_1e21_V_per_m2": 0.91, "asymmetry": 0.0, "isotope": "55Mn", "quadrupole_coupling_size_MHz": 7.27, "highest_NQR_line_MHz": 2.18}, "Mn2": {"Vzz_1e21_V_per_m2": -0.85, "asymmetry": 0.0, "isotope": "55Mn", "quadrupole_coupling_size_MHz": 6.79, "highest_NQR_line_MHz": 2.04}, "Co": {"Vzz_1e21_V_per_m2": -0.41, "asymmetry": 0.95, "isotope": "59Co", "quadrupole_coupling_size_MHz": 4.12, "highest_NQR_line_MHz": 0.797}, "Ga": {"Vzz_1e21_V_per_m2": 0.18, "asymmetry": 0.0, "isotope": "69Ga", "quadrupole_coupling_size_MHz": 0.736, "highest_NQR_line_MHz": 0.368}, "Al": {"Vzz_1e21_V_per_m2": -0.05, "asymmetry": 0.0, "Vzz_axis": "along c", "isotope": "27Al", "quadrupole_coupling_size_MHz": 0.173, "highest_NQR_line_MHz": 0.052}}}, "ground_state": {"method": "r²SCAN", "program": "dft", "energy_above_hull_meV_per_atom": 7, "magnetic_order": "ferromagnetic"}, "notes_on_the_results": {"notes": ["By Löwdin's projections, Al's p orbital along the axis of Vzz holds 0.92 electrons, and the two across it 0.92 each on average. These counts move charge from anions to cations, so they compare only between sites with like neighbours, and to about 0.03 electron. In our tests an imbalance of under 0.2 electron followed the gradient poorly.", "At Mn1, Mn2, Co and Ga, a coarser mesh of k-points may change the gradient by up to a quarter, or by 0.04 × 10²¹ V/m² where it is small.", "Where the asymmetry is near 1, Vzz's sign and axis say little."]}, "run_times": {"this_property": ["r²SCAN single point with electric field gradients, 2 runs (8 atoms, spin-polarised): 31 s (1,936 k-points) and 64 s (4,000 k-points) on 16 vCPUs (AMD EPYC).", "r²SCAN single point (8 atoms, 864 k-points, spin-polarised): 72 s on 4 vCPUs (AMD EPYC).", "Together these used 30 vCPU-minutes."]}}